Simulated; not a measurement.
{"formula": "ScAlF6", "space_group": "Fm-3m", "property": "quasiparticle band gap", "method": {"name": "G₀W₀ from r²SCAN, without phonons or spin–orbit coupling", "program": "dft", "known_error": "In our tests on 11 crystals to which it gave over 7 eV, G₀W₀ from r²SCAN missed the measured band gap by 0.45 eV on average and by up to 0.9, and was too wide in all five oxides and too narrow in three of four fluorides."}, "notes": ["Excitons absorb light below this gap: in our calculations on halides by 0.1 eV in a network with a narrow gap, as in PbI₂, and by 0.5 to 2.3 eV where the gap is wide or the complexes are separate, as in NaCl, LiF and Cs₂TiBr₆.", "The DFT code gives the quasiparticle levels, and our own scripts extrapolate them in plane waves and k-points and interpolate them onto a denser mesh of k-points."], "caution": "Some of these results are doubtful; see the notes after them.", "values": {"band_gap_eV": 12.47, "gap_type": "direct, or nearly so", "valence_top_at": "Γ", "conduction_bottom_at": "Γ", "least_direct_gap_eV": 12.47, "numerical_error_eV": 0.11, "quasiparticle_weight_at_valence_top": 0.81, "quasiparticle_weight_at_conduction_bottom": 0.9, "gap_between_the_same_states_in_r²SCAN_eV": 8.67, "gap_between_the_same_states_with_bare_exchange_eV": 19.8}, "structure": {"cell": {"a": 7.626}, "sites": [["Sc", "4a", 0, 0, 0], ["Al", "4b", 0.5, 0.5, 0.5], ["F", "24e", 0.2636, 0, 0]], "relaxed_in": "r²SCAN", "starting_structure": "a calculated one, made by putting other elements into a structure from the Materials Project or the Crystallography Open Database and relaxing it with the learned potential PET-OMat"}, "ground_state": {"method": "r²SCAN", "program": "dft", "energy_above_hull_meV_per_atom": 0, "band_gap_eV": 7.34, "magnetic_order": "none"}, "notes_on_the_results": {"notes": ["Other k-points, in another valley or along a flat band, lie so near an edge in energy that whether the gap is direct is too close to tell. Taken at face value, the valence band is 0.01 eV lower at X than at Γ.", "G₀W₀ changes the order of the bands at the bottom's k-point: another state there starts 1.32 eV lower in r²SCAN, but G₀W₀ lifts it further.", "On 64 k-points, with the screening and the empty bands cut off at 100 eV, G₀W₀'s gap is an unconverged 11.66 eV. Extrapolating the mesh, from 27 and 64 points, changes that by 0.00 eV. Extrapolating the basis, by runs with harder PAW files and cutoffs of up to 400 eV on a coarser mesh, and by a remainder that is fitted to higher cutoffs in small cells, changes it by +0.82 eV. The numerical error is about ±0.11 eV, mostly from the basis.", "Leaving out phonons usually makes so wide a gap wider than the real one, but G₀W₀ itself can fall short here, and the two errors then partly cancel: against measured gaps with the phonons' narrowing removed, G₀W₀ from r²SCAN was 0.3 eV too narrow in MgO and 0.9 in LiF."]}, "run_times": {"this_property": ["G₀W₀@r²SCAN quasiparticle energies with their ground state, 6 runs (8 atoms): from 6 s (4 k-points, 280 bands, 100 eV screening cutoff) to 62 s (4 k-points, 2,046 bands, 400 eV screening cutoff) on 4 vCPUs (Intel Xeon), summing to 2.0 min.", "r²SCAN single point with band energies (8 atoms, 5×5×5 k-mesh, bands at 3 k-points): 6 s on 4 vCPUs (Intel Xeon).", "Together these used 8.4 vCPU-minutes."]}}